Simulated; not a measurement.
{"reaction": "Zr(OMe)4 → Zr(OMe)3 + OMe", "what": "Loss of OMe from tetramethoxozirconium as a radical, in the gas", "ligands": {"OMe": "methoxo"}, "about": "Each species is calculated as one uncharged molecule in vacuum, in its lowest form found, whatever its form in a real solid, liquid or vapour. Molecules are chosen to fill series, and some have never been made.", "series": ["Loss of OMe from M(OMe)4 as a radical, in the gas", "Loss of X from Zr(OMe)3X as a radical, in the gas", "Loss of X from ZrX4 as a radical, in the gas", "Loss of OMe from Zr(OMe)3Z as a radical, in the gas", "Loss of OMe from Zr(OMe)Z3 as a radical, in the gas", "Loss of OMe from Zr(OMe)ₙ(NMe2)₄₋ₙ as a radical, in the gas", "Loss of OMe from Zr(OMe)ₙCl₄₋ₙ as a radical, in the gas", "Loss of OMe from Zr(OMe)ₙCp₄₋ₙ as a radical, in the gas"], "method": {"program": "The DFT code, in Gaussian basis sets, with all electrons and scalar relativity (X2C).", "structures": "Shapes, conformers and spins were searched with the learned potential OrbMol-v2. The lowest few of each spin were then relaxed in PBE0-D3(BJ), which also gave the harmonic vibrations. That used x2c-TZVPPall on C and H, and the energies' basis on other atoms.", "energies": "Single points on those structures, each with a search for lower electronic states, in x2c-TZVPPall (quadruple zeta from K on) with added diffuse functions, and with no counterpoise correction. Open shells are unrestricted, and so is a singlet where that lowers it. Each species has the spin that is lowest in ωB97M-V, which is the main method. ωB97M(2) is a double hybrid. Its second-order term can fail badly for a partly filled d shell, above all in the first row.", "CCSD(T)": "On restricted Hartree–Fock orbitals, in x2c-TZVPPall, plus MP2's change on going to x2c-QZVPPall with added diffuse functions. Hf to Hg instead have cc-pwCVTZ-PP and cc-pwCVQZ-PP, with core potentials. The valence is correlated, with any shells just under it, and the rest is frozen. It isn't extrapolated to a complete basis.", "thermal_terms": "An ideal gas at 1 bar, of rigid rotors with PBE0-D3(BJ)'s unscaled harmonic vibrations. The entropy of modes under about 100 cm⁻¹ is damped by Grimme's formula. Only one conformer counts, so entropies and free energies of floppy molecules are rough. All the methods share these terms, and the spin–orbit shift.", "charges_and_bond_orders": "Intrinsic charges and spin populations come from the DFT code's own form of intrinsic atomic orbitals, and bond orders are Wiberg–Mayer indices in similar orbitals.", "spin_orbit_coupling": "Its shift is that of self-consistent two-component PBE0, in a triple-zeta basis with spin–orbit core potentials on heavy atoms. A light degenerate radical has its first-order lowering instead, and a free F, Cl or Br atom has its hydride's shift plus that lowering (an atom's from the DFT code's built-in PBE atom)."}, "check_against_measurements": "This reaction counts as unchecked, as the check had too few cases like it. On 30 measured transition metals' bond enthalpies (nearly all to F, Cl or methyl, and none of them to Zr or Hf), ωB97M-V is off by a mean of 18 kJ/mol (4.8%), and passes the marks that were set beforehand.", "check_of_the_search": "Of 139 random reactions that were searched again, with 2.5 times the effort and other random starts, 0 of 263 species and 2 of 32 saddles came out over 4 kJ/mol lower. The largest fall in a barrier was 41 kJ/mol (13%). The reaction enthalpies moved by a mean of 0.1 kJ/mol (0.04%). That leaves out 1 whose repeat hadn't ended.", "products_less_reactants": {"enthalpy_at_298_K_kJ_per_mol": {"ωB97M-V": 464.6, "PBE0-D3(BJ)": 447.0, "r²SCAN-D4": 442.7, "ωB97M(2)": 467.3, "CCSD(T)": 472.2}, "agreement": "The 5 values agree on its sign. They span 29 kJ/mol, or 6% of ωB97M-V's.", "its_parts_kJ_per_mol": {"ωB97M-V electronic energy": 478.1, "spin–orbit shift": -0.8, "PBE0-D3(BJ) zero-point energy": -13.2, "heating to 298 K": 0.5}, "PBE0-D3(BJ)_entropy_at_298_K_J_per_mol_K": 180, "ωB97M-V_Gibbs_energy_at_1_bar_kJ_per_mol": {"298 K": 411, "500 K": 371, "700 K": 330}, "D3(BJ)_dispersion's_part_of_PBE0's_value_kJ_per_mol": 7.5}, "the_broken_bond_in_PBE0-D3(BJ)": {"ligand": "OMe", "distances_Å": {"Zr–O": 1.926}, "bond_order": 0.95, "relaxed_force_constant_N_per_m": 377, "ligand's_intrinsic_charge_e": -0.4, "ligand's_Bader_charge_e": -0.66, "electronic_energy_to_part_the_unrelaxed_fragments_kJ_per_mol": 494, "their_relaxation_afterwards_kJ_per_mol": {"the rest": -30, "the ligand": -5}}, "ceilings_on_the_rate": {"method": "A rough ceiling, as no path was searched: the equilibrium constant, times the rate at which the two products would rejoin if every collision of hard spheres 5 Å across did so, and at most kT/h. A barrier to rejoining, a change of spin or the need to line up makes the real rate lower, perhaps by powers of ten. It's the forward rate alone, in the high-pressure limit, so a small molecule at a reactor's pressure can be far slower, and a surface far faster. The rates aren't checked against measurements, and an error of 10 kJ/mol changes one 8-fold at 300 °C. The methods share their entropies, whose error can be tenfold too, and isn't in the spread.", "200 °C": {"log10_of_the_rate_per_s": {"ωB97M-V": -31.6, "PBE0-D3(BJ)": -29.7, "r²SCAN-D4": -29.2, "ωB97M(2)": -31.9, "CCSD(T)": -32.5}, "spread_across_methods_in_powers_of_ten": 3.2, "in_ωB97M-V": {"set_by": "the products' parting", "ΔH_kJ_per_mol": 463, "log10_of_the_prefactor_of_exp(−ΔH/RT)_per_s": 19.5}}, "300 °C": {"log10_of_the_rate_per_s": {"ωB97M-V": -22.6, "PBE0-D3(BJ)": -21.0, "r²SCAN-D4": -20.6, "ωB97M(2)": -22.8, "CCSD(T)": -23.3}, "spread_across_methods_in_powers_of_ten": 2.7, "in_ωB97M-V": {"set_by": "the products' parting", "ΔH_kJ_per_mol": 462, "log10_of_the_prefactor_of_exp(−ΔH/RT)_per_s": 19.5}}, "400 °C": {"log10_of_the_rate_per_s": {"ωB97M-V": -16.2, "PBE0-D3(BJ)": -14.9, "r²SCAN-D4": -14.5, "ωB97M(2)": -16.4, "CCSD(T)": -16.8}, "spread_across_methods_in_powers_of_ten": 2.3, "in_ωB97M-V": {"set_by": "the products' parting", "ΔH_kJ_per_mol": 461, "log10_of_the_prefactor_of_exp(−ΔH/RT)_per_s": 19.6}}}, "species": [{"species": "Zr(OMe)4", "name": "tetramethoxozirconium", "formula": "C4H12O4Zr", "spin": "singlet", "starts_relaxed": {"by the learned potential": 32, "by DFT, until clearly higher": 1}, "in_PBE0-D3(BJ)": {"bonds_to_the_centre": [{"ligand": "OMe", "count": 4, "distances_Å": {"Zr–O": 1.925}, "bond_order": 0.95, "relaxed_force_constant_N_per_m": 377, "ligand's_intrinsic_charge_e": -0.4}], "angles_degrees": {"O–Zr–O": [109, 110]}, "centre's_charge_e": {"intrinsic": 1.61, "Bader": 2.65}, "dipole_moment_D": 0.03, "highest_filled_level_eV": -7.53, "orbital_gap_eV": 7.26, "zero_point_energy_kJ_per_mol": 433.3, "entropy_at_298_K_J_per_mol_K": 524, "strongest_harmonic_infrared_bands_[cm⁻¹,km/mol]": [[217, 103], [521, 440], [1214, 2109], [3001, 506], [3067, 322]], "atoms_Å": "Zr 0.000 0.000 0.000; C -1.742 -0.353 2.793; O -1.010 -0.211 1.626; H -2.672 -0.900 2.606; H -1.169 -0.903 3.548; H -2.002 0.626 3.211; C -1.536 -1.560 -2.483; O -0.898 -0.911 -1.440; H -0.898 -2.345 -2.902; H -2.468 -2.024 -2.142; H -1.782 -0.857 -3.287; C 3.031 -1.268 0.408; O 1.761 -0.743 0.234; H 3.212 -2.089 -0.294; H 3.156 -1.656 1.424; H 3.796 -0.502 0.240; C 0.242 3.221 -0.722; O 0.145 1.873 -0.421; H 1.284 3.504 -0.905; H -0.339 3.462 -1.619; H -0.137 3.833 0.103"}}, {"species": "Zr(OMe)3", "name": "trimethoxozirconium", "formula": "C3H9O3Zr", "spin": "doublet", "⟨S²⟩_in_ωB97M-V": 0.751, "starts_relaxed": {"by the learned potential": 32, "by DFT, until clearly higher": 1}, "in_PBE0-D3(BJ)": {"bonds_to_the_centre": [{"ligand": "OMe", "count": 3, "distances_Å": {"Zr–O": 1.922}, "bond_order": 0.99, "relaxed_force_constant_N_per_m": 376, "ligand's_intrinsic_charge_e": -0.39}], "angles_degrees": {"O–Zr–O": [120]}, "centre's_charge_e": {"intrinsic": 1.18, "Bader": 2.04}, "centre's_intrinsic_spin_population": 1.05, "dipole_moment_D": 0.02, "highest_filled_level_eV": -4.37, "orbital_gap_eV": 3.2, "zero_point_energy_kJ_per_mol": 324.6, "entropy_at_298_K_J_per_mol_K": 470, "strongest_harmonic_infrared_bands_[cm⁻¹,km/mol]": [[526, 232], [1181, 38], [1207, 1422], [3007, 354], [3076, 207]], "atoms_Å": "Zr 0.000 0.000 0.000; C -3.122 -0.926 0.592; O -1.811 -0.550 0.332; H -3.511 -0.404 1.472; H -3.182 -2.003 0.779; H -3.768 -0.691 -0.260; C 1.461 -0.836 -2.849; O 0.862 -0.477 -1.650; H 1.580 0.039 -3.496; H 0.855 -1.576 -3.383; H 2.452 -1.267 -2.674; C 1.647 1.797 2.238; O 0.945 1.039 1.312; H 1.871 1.204 3.130; H 1.061 2.669 2.547; H 2.593 2.152 1.817"}}, {"species": "OMe", "name": "methoxyl radical", "formula": "CH3O", "smiles": "C[O]", "spin": "doublet", "⟨S²⟩_in_ωB97M-V": 0.754}], "run_times": ["search over shapes, conformers and spins, with the learned potential OrbMol-v2, 3 runs (5 to 21 atoms): 16 to 115 s each on 4 vCPUs (AMD EPYC).", "PBE0-D3(BJ) relaxations and vibrations, in the DFT code, 2 runs (16 to 21 atoms): 233 to 295 s each on 8 vCPUs (AMD EPYC).", "single points in four functionals, with PBE0's charges and bond orders, in the DFT code, 2 runs (16 to 21 atoms): 159 to 196 s each on 8 vCPUs (AMD EPYC).", "PBE0-D3(BJ) relaxations and vibrations, in the DFT code (5 atoms): 26 s on 4 vCPUs (AMD EPYC).", "single points in four functionals, with PBE0's charges and bond orders, in the DFT code (5 atoms): 17 s on 4 vCPUs (AMD EPYC).", "PBE0 single points without and with spin–orbit coupling, in the DFT code (21 atoms): 18 s on 8 vCPUs (AMD EPYC).", "CCSD(T) in a triple-zeta basis, and MP2 in a quadruple-zeta one, in the DFT code, 2 runs (16 to 21 atoms): 537 to 980 s each on 32 vCPUs (AMD EPYC).", "PBE0 single points without and with spin–orbit coupling, in the DFT code, 2 runs (5 to 16 atoms): 7 to 193 s each on 4 vCPUs (AMD EPYC).", "CCSD(T) in a triple-zeta basis, and MP2 in a quadruple-zeta one, in the DFT code, in which at least one calculation stopped for want of memory (16 atoms): 143 s on 16 vCPUs (AMD EPYC).", "CCSD(T) in a triple-zeta basis, and MP2 in a quadruple-zeta one, in the DFT code (5 atoms): 16 s on 4 vCPUs (AMD EPYC).", "PBE0-D3(BJ) single points of the two unrelaxed fragments, in the DFT code (16 atoms): 17 s on 8 vCPUs (AMD EPYC)."]}